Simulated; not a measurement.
{"formula": "KCaBiBr6", "space_group": "P-31c", "property": "refractive index and optical absorption", "method": {"name": "r²SCAN with spin–orbit coupling, by independent particles, with the shift that would give HSE06's gap without the coupling, and without excitons, local fields or phonons", "program": "dft", "known_error": "In our tests it missed 15 measured gaps of compounds of Tl, Pb or Bi by 0.4 eV on average, mostly too low, and eight refractive indices were 4% too high."}, "notes": ["Each transition is smeared by 0.1 eV, which limits how well an onset is placed.", "The remaining notes are on the crystal's structure and ground state.", "Without spin–orbit coupling, the gap in r²SCAN+rVV10 of a compound of Pb, Bi or Po can be far wider than the real one, as it is in PbTe and Bi₂Te₃.", "With spin–orbit coupling a gap in r²SCAN+rVV10 is usually too narrow, so it needn't be nearer the real one than the gap without."], "structure": {"cell": {"a": 7.405, "c": 13.675}, "sites": [["K", "2b", 0, 0, 0], ["Ca", "2c", "1/3", "2/3", 0.25], ["Bi", "2d", "2/3", "1/3", 0.25], ["Br", "12i", 0.0017, 0.3671, 0.6293]], "relaxed_in": "r²SCAN+rVV10", "starting_structure": "a calculated one from the Alexandria database"}, "values": {"refractive_index_at_long_wavelengths": 1.95, "electronic_permittivity": 3.82, "refractive_index_at_589_nm": 2.06, "refractive_index_at_589_nm_by_polarisation": {"across c": 2.07, "along c": 2.04}, "birefringence_at_long_wavelengths": 0.024, "birefringence_at_589_nm": 0.031, "abbe_number": 10, "onset_of_direct_absorption_at_1_per_μm_eV": 3.47, "onset_above_band_gap_eV": 0.04, "onset_of_direct_absorption_at_10_per_μm_eV": 3.47, "direct_absorption_at_589_nm_per_μm": 0, "efficiency_of_an_ideal_solar_cell_0.5_μm_thick_by_direct_absorption_percent": 1.4}, "ground_state": {"method": "r²SCAN+rVV10", "program": "dft", "energy_above_hull_meV_per_atom": 13, "magnetic_order": "none"}, "notes_on_the_results": {"notes": ["Every transition is moved up by 0.48 eV, which without the coupling would make the least direct gap 4.67 eV, as in HSE06. The coupling narrows r²SCAN's least direct gap by 1.19 eV, to 2.99 eV, which the shift makes 3.47 eV. It narrows r²SCAN's band gap by 1.18 eV, and the same change turns the 4.62 eV in HSE06 into 3.43 eV.", "Up to 10 eV, the mean ε₂, smoothed by 0.1 eV, has 5 peaks, of which the lowest in energy and the most prominent are 4.7 at 3.6 eV, 3.5 at 4.6 eV, 4.1 at 5.3 eV and 4.9 at 6.3 eV.", "Without the coupling, by the same functional and shift, absorption would reach 1 per μm at 4.67 eV, which is 0.05 eV above its band gap of 4.62 eV; the index at 589 nm would be 1.99; the Abbe number would be 17.4; a film's efficiency would be 0.0%."]}, "run_times": {"this_property": ["r²SCAN single point, 2 runs (18 atoms): 15 s (18 k-points) and 23 s (75 k-points) on 4 vCPUs (Intel Xeon).", "r²SCAN single point with band energies, 3 runs (18 atoms, 18 k-points): from 7 s (bands at 21 k-points) to 18 s (bands at 29 k-points) on 16 vCPUs, summing to 39 s.", "HSE06 single point with band energies (18 atoms, 12 k-points, bands at 5 k-points): 61 s on 16 vCPUs (Intel Xeon).", "r²SCAN+SOC single point with band energies (18 atoms, 18 k-points, with a search for the band edges over many further k-points): 18 s on 16 vCPUs (Intel Xeon).", "r²SCAN+SOC single point with independent-particle optics (18 atoms, 48 k-points, 1,296-point k-mesh for the optics, 392 bands): 8.8 min on 16 vCPUs (AMD EPYC).", "r²SCAN single point with independent-particle optics (18 atoms, 48 k-points, 1,296-point k-mesh for the optics, 196 bands): 1.9 min on 16 vCPUs (Intel Xeon).", "r²SCAN single point with independent-particle optics (18 atoms, 32 k-points, 196 bands, k·p interpolation between the k-points): 2.0 min on 4 vCPUs (Intel Xeon).", "Together these used 3.6 vCPU-hours."]}}